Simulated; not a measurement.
{"formula": "Sr2Si", "space_group": "Pnma", "property": "elastic stiffness", "method": {"name": "r²SCAN, from the stresses under strains of about 1% with the atoms relaxed, at 0 K", "program": "dft", "known_error": "In our tests of r²SCAN on semiconductors and insulators without moments, the bulk modulus was typically 6% from the measured one (167 crystals), and the shear modulus 4%, mostly too high (57)."}, "notes": ["The constants are the independent ones, in Voigt's notation, with x along a and y in the plane of a and b.", "The first three moduli are a polycrystal's, as Hill's means of Reuss's and Voigt's bounds, and they give the sound speeds and the Debye temperature. The hydrostatic bulk modulus is a single crystal's, in the limit of zero pressure. The minimum conductivity is Cahill's estimate of what vibrations alone would carry in the same solid fully disordered, at high temperature, and isn't the crystal's.", "An elastically stable crystal can still have unstable vibrations."], "values": {"bulk_modulus_GPa": 30.7, "shear_modulus_GPa": 18.7, "young_modulus_GPa": 46.6, "poisson_ratio": 0.25, "elastically_stable": true, "elastic_constants_GPa": {"C11": 46.7, "C12": 17.0, "C13": 18.0, "C22": 58.4, "C23": 23.4, "C33": 57.5, "C44": 15.6, "C55": 17.7, "C66": 27.4}, "density_g_per_cm3": 3.37, "hydrostatic_bulk_modulus_GPa": 30.4, "bulk_modulus_bounds_GPa": [30.4, 31.0], "shear_modulus_bounds_GPa": [18.3, 19.1], "universal_anisotropy_index": 0.24, "bulk_over_shear_modulus": 1.64, "young_moduli_along_x_y_z_GPa": [39.2, 46.6, 45.1], "linear_compressibilities_along_x_y_z_per_TPa": [14.5, 9.25, 9.07], "longitudinal_sound_speed_km_per_s": 4.06, "transverse_sound_speed_km_per_s": 2.35, "mean_sound_speed_km_per_s": 2.61, "debye_temperature_K": 242, "minimum_lattice_thermal_conductivity_W_per_m_K": 0.47}, "structure": {"cell": {"a": 8.132, "b": 5.142, "c": 9.58}, "sites": [["Sr", "4c", 0.0187, 0.25, 0.1739], ["Sr", "4c", 0.1506, 0.25, 0.5785], ["Si", "4c", 0.2532, 0.25, 0.8985]], "relaxed_in": "r²SCAN", "starting_structure": "a measured one from the Crystallography Open Database"}, "ground_state": {"method": "r²SCAN", "program": "dft", "energy_above_hull_meV_per_atom": 0, "magnetic_order": "none"}, "notes_on_the_results": {"notes": ["The remaining notes are on the crystal's structure and ground state.", "At its size, the gap in r²SCAN is typically 20 to 40% too narrow, by our tests, and can be under half the real one."]}, "run_times": {"this_property": ["r²SCAN relaxation in a fixed cell for the elastic constants, 4 runs (12 atoms, 144 k-points): from 34 s (3 steps) to 64 s (4 steps) on 4 vCPUs, summing to 3.3 min.", "r²SCAN relaxation in a fixed cell for the elastic constants, 3 runs (12 atoms, 144 k-points, 3 steps): 3 s each on one H100 GPU, summing to 10 s.", "Together these used 13 vCPU-minutes and 10 s of an H100."]}}